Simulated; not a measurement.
{"formula": "Y2PdCu3Al4", "space_group": "P-4m2", "property": "plasma frequency and Fermi velocity", "method": {"name": "r²SCAN", "program": "The DFT code and BoltzTraP2 26.3.1", "known_error": "In our tests on 28 metals, its plasma frequencies missed the measured ones by 13% in the median and were mostly too high, most of all in the magnets Fe and FeSn, at 1.7 and 2.6 times the measured."}, "notes": ["BoltzTraP2 interpolated the bands from 1887 irreducible k-points. The sums over the Fermi surface are at 300 K, without spin–orbit coupling. The plasma frequency is Drude's, unscreened. All electrons are taken to have one mean free path λ, which isn't calculated. Correlations that make electrons heavier are left out."], "values": {"plasma_frequency_eV": 5.52, "rms_fermi_velocity_1e5_m_per_s": 6.52, "resistivity_times_mean_free_path_1e-16_ohm_m2": 10.9, "lowest_plasma_frequency_eV": 4.57, "highest_plasma_frequency_eV": 5.94, "resistivity_times_mean_free_path_along_best_axis_1e-16_ohm_m2": 9.29, "resistivity_times_mean_free_path_along_worst_axis_1e-16_ohm_m2": 16.7}, "structure": {"cell": {"a": 4.119, "c": 10.236}, "sites": [["Y", "2g", 0, 0.5, 0.2535], ["Pd", "1a", 0, 0, 0], ["Cu", "1b", 0.5, 0.5, 0], ["Cu", "2g", 0, 0.5, 0.6332], ["Al", "1c", 0.5, 0.5, 0.5], ["Al", "1d", 0, 0, 0.5], ["Al", "2g", 0, 0.5, 0.8676]], "relaxed_in": "r²SCAN", "starting_structure": "a calculated one from the Alexandria database"}, "ground_state": {"method": "r²SCAN", "program": "dft", "energy_above_hull_meV_per_atom": 47, "magnetic_order": "none"}, "notes_on_the_results": {"notes": ["The plasma frequency is 5.94 eV in the ab plane and 4.57 along c, with a root mean square of 5.52. On their own k-mesh, these sums have 0.48 states per eV and atom at the Fermi level.", "The resistivity times λ is 9.29 × 10⁻¹⁶ Ω m² in the ab plane and 16.7 along c, with a harmonic mean of 10.9."]}, "run_times": {"this_property": ["r²SCAN single point with band energies (10 atoms, 256 k-points, bands at 50 k-points): 21 s on 4 vCPUs (AMD EPYC).", "r²SCAN single point with band energies, 9 runs (10 atoms, 256 k-points): from 12 s (bands at 126 k-points) to 34 s (bands at 720 k-points) on 16 vCPUs (AMD EPYC), summing to 3.2 min.", "BoltzTraP2, band interpolation and Boltzmann transport, 5 runs (10 atoms, 8 bands): from 6 s (50 irreducible k-points) to 26 s (1,887 irreducible k-points) on 4 vCPUs (Intel Xeon), summing to 55 s.", "Together these used 57 vCPU-minutes."]}}